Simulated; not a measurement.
{"formula": "TlTaS3", "space_group": "Pnma", "property": "an insulator's band gap by Slater's half-occupation idea, a semilocal stand-in for GW", "method": {"name": "the DFT-1/2 method, starting from the crystal as relaxed in r²SCAN", "program": "VASP 6.6.1; Quantum ESPRESSO 7.5 for the free atoms' tabulated potentials", "run_in": "PBEsol-1/2", "in_general": "Ferreira, Marques and Teles's method (2008) adds to PBEsol the change in an atom's potential on losing half an electron, cut off to give the widest gap. It is self-consistent, without spin–orbit coupling. Against Tran and Blaha's measured gaps (2017), ours average 0.3 eV too wide for 32 semiconductors (at worst 1.0), and too narrow for five wide-gap oxides (0.5), seven wide-gap halides (1.0), and copper(I) oxide and halides (0.9). Quantum ESPRESSO's atomic code gives that change in the potential, and VASP the levels. Our own scripts trim the change, add it to the PAW data, choose the shells and radii, and find the band edges.", "caveats": ["Its base functional and its rule for d shells were kept here partly because the alternatives overshot measured gaps further, and this crystal may have been among those compared."]}, "values": {"band_gap_in_PBEsol-1/2_in_eV": 1.42, "excess_of_the_least_direct_gap_over_the_band_gap_in_PBEsol-1/2_in_eV": 0.06}, "structure": {"cell": {"a": 9.34, "b": 3.519, "c": 14.456}, "sites": [["Tl", "4c", 0.0253, 0.25, 0.1726], ["Ta", "4c", 0.3389, 0.25, 0.9305], ["S", "4c", 0.2461, 0.25, 0.7875], ["S", "4c", 0.3082, 0.25, 0.5], ["S", "4c", 0.479, 0.25, 0.0982]], "relaxed_in": "r²SCAN", "starting_structure": "a measured one from the Crystallography Open Database"}, "notes_on_the_results": {"notes": ["Band gap in PBEsol-1/2, by VASP, on the structure that r²SCAN gave: 1.42 eV, indirect, from a point near k = (0.17, 0, 0) to the zone-boundary point k = (0, 0.5, 0.5). The least direct gap is 1.48 eV, at a point near k = (0.17, 0, 0). Here k is in the reciprocal axes of the conventional cell.", "In plain PBEsol, the valence top's projection on the atoms' orbitals is 65% S p, 17% Tl s and 12% Ta d. Tl 6s held at least a quarter of the top at a later stage, once another shell had been corrected. Half an electron was taken from each of S 3p and Tl 6s.", "The radii were scanned on a coarser k-mesh, where plain PBEsol gives a gap of 0.48 eV. Each shell was scanned with the other kept shells corrected. With S 3p's potential cut off at 1.41, 1.65 and 1.94 Å, the gap is 1.07, 1.34 and 1.28 eV, against 0.33 without it, so 1.74 Å was taken, at the peak of a curve through those. With Tl 6s's potential cut off at 2.61 and 3.06 Å, the gap is 1.35 and 1.42 eV, against 0.95 without it, so 3.06 Å was taken, though that is the largest radius that was tried.", "With the correction, the projection is 69% S p and 21% Tl s at the valence top, and 36% Tl p, 35% Ta d and 12% S p at the conduction bottom. Spin–orbit coupling, which is left out, would lower a bottom of Tl p and narrow the gap.", "Band gap in r²SCAN itself, by our DFT code in the ground state: 0.72 eV, indirect, from a point near k = (0.08, 0, 0) to a point near k = (0.25, 0, 0)."]}, "run_times": {"this_calculation": ["VASP, PBEsol-1/2 ground state and band-edge search, with the coarser runs that choose the correction (20 atoms, 48 k-points): 36 min on 16 vCPUs (AMD EPYC)."]}}